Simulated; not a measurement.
{"formula": "Rb2PtI6", "space_group": "Fm-3m", "property": "effective masses", "method": {"name": "r²SCAN+rVV10 without spin–orbit coupling or phonons, as the bare bands' conductivity masses, averaged over each edge's carriers at 300 K", "program": "The DFT code and BoltzTraP2 26.3.1"}, "notes": ["The distance to the next band is the least at one k-point, among the states within 0.1 eV of the edge.", "Spin–orbit coupling on its heavy atoms can change the masses markedly.", "Spin–orbit coupling splits a degenerate valence top, and in our tests on nine cubic crystals made the holes' density-of-states mass 1.8 times lighter."], "caution": "Some of these results are doubtful; see the notes after them.", "values": {"electron_mass_mₑ": 0.34, "electron_density_of_states_mass_mₑ": 0.67, "effective_density_of_conduction_states_at_300_K_per_cm3": 1.4e+19, "conduction_bottom_at": "X", "distance_to_the_next_conduction_band_eV": 1.26, "hole_mass_mₑ": 1.0, "hole_density_of_states_mass_mₑ": 4.0, "effective_density_of_valence_states_at_300_K_per_cm3": 2e+20, "valence_top_at": "Γ", "distance_to_the_next_valence_band_eV": 0.0}, "structure": {"cell": {"a": 11.178}, "sites": [["Rb", "8c", 0.25, 0.25, 0.25], ["Pt", "4a", 0, 0, 0], ["I", "24e", 0.2403, 0, 0]], "relaxed_in": "r²SCAN+rVV10", "starting_structure": "a measured one from the Crystallography Open Database"}, "ground_state": {"method": "r²SCAN+rVV10", "program": "dft", "energy_above_hull_meV_per_atom": 0, "magnetic_order": "none"}, "notes_on_the_results": {"notes": ["Three bands meet at the valence top.", "The gap of these bands, 0.45 eV, is well under HSE06's with spin–orbit coupling, 0.91, so their edges may be other states than the real ones, or have other shapes.", "The remaining notes are on the crystal's structure and ground state.", "An estimate puts this formula's other structure higher. It rests on a stored DFT result in the DFT code's r²SCAN, shifted by a fit to the scale of the DFT code's r²SCAN+rVV10. Only the shift depends on a structure that a learned potential relaxed.", "In r²SCAN+rVV10, a gap as narrow as this crystal's is often half the real one, or less."], "on_the_method": {"known_error": "These bands' gap is far from HSE06's, which our tests don't cover, and a light band's mass can then be off by a factor of two or more."}}, "run_times": {"this_property": ["r²SCAN+rVV10 single point with band energies, 2 runs (9 atoms, 4×4×4 k-mesh): 10 s (bands at 16 k-points) and 16 s (bands at 19 k-points) on 4 vCPUs (AMD EPYC).", "r²SCAN+rVV10 single point with band energies, 4 runs (9 atoms, 4×4×4 k-mesh): from 11 s (bands at 88 k-points) to 18 s (bands at 320 k-points) on 16 vCPUs (AMD EPYC), summing to 60 s.", "BoltzTraP2, band interpolation and Boltzmann transport (9 atoms, 7 bands, 257 irreducible k-points): 9 s on 4 vCPUs (AMD EPYC).", "Together these used 18 vCPU-minutes."]}}